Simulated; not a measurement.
{"formula": "Zr6Co2Cu", "space_group": "Immm", "property": "relaxed structure and formation energy", "method": {"name": "r²SCAN", "program": "dft", "known_error": "On alloys and other crystals with few anions or none in our tests, it missed measured formation enthalpies by 0.05 eV per atom and volumes by 1.5% on average. Its competing phases and elements may have used any of our builds. Put on one zero, their energies agreed within 0.13 meV per atom in nine of ten, but about one magnetic run in fifty ended in another state."}, "notes": ["A learned potential took the relaxation's first steps, and DFT finished it. No distortion of lower symmetry was looked for, except any that an order of spins or orbitals brings, so the crystal may be unstable against one.", "The hull is built from a list of measured and predicted phases of these elements, in the same method. Most of those were relaxed by a learned potential and then loosely by DFT, which in a few left the potential's cell as it was.", "In our tests the cohesive energies of 22 transition metals missed by 0.4 eV per atom on average, and a compound carries its elements' errors in proportion.", "The states at the Fermi level are averaged over about 0.1 eV.", "A label such as Zr1 counts that element's sites, in the structure's order.", "The formation energy is relative to ω-Zr (lower in r²SCAN than its usual form), ferromagnetic fcc Co (lower in r²SCAN than its usual form) and fcc Cu.", "Our list of phases has no other structure of this formula, so none was compared.", "r²SCAN puts the magnetic metals Cr, Fe and Co too low in energy beside many of their compounds, so one that has been made can seem unstable, most of all where that element is among its competing phases. In our tests, the formation energies of CoSb, Co₂P, Zr₂Co, HfCo₂, FeGe, FeSi and Cr₃Si lay about 0.1 to 0.2 eV per atom above measured ones, but those of Pt's alloys with Cr or Fe (CrPt₃, FePt, FePt₃ and Fe₃Pt) lay about as far below."], "values": {"formation_energy_eV_per_atom": -0.099, "energy_above_hull_meV_per_atom": 85, "cohesive_energy_eV_per_atom": 5.38, "band_gap_eV": 0.0, "states_at_fermi_level_per_eV_per_atom": 0.92, "unenhanced_sommerfeld_coefficient_mJ_per_K2_per_mol_of_atoms": 2.17, "density_g_per_cm3": 7.03, "volume_Å3_per_atom": 19.14, "magnetic_order": "none", "dimensions_of_bonding": 3, "is_polar": false, "nearest_neighbours_Å": {"Zr–Co": 2.52, "Zr–Cu": 2.77}, "neighbours": {"Zr1": "2 Co at 2.52 and 2.97 Å, 2 Cu at 2.77 and 3.17 Å and 9 Zr at 3.12 to 3.39 Å", "Zr2": "3 Co (1 at 2.52 and 2 at 2.70 Å), 1 Cu at 3.00 Å and 10 Zr at 3.12 to 3.57 Å", "Zr3": "3 Co (2 at 2.62 and 1 at 2.81 Å), 2 Cu at 2.94 and 3.17 Å and 10 Zr at 3.19 to 3.57 Å", "Co1": "8 Zr (2 at 2.52, 4 at 2.70 and 2 at 2.81 Å), 1 Co at 2.73 Å and 1 Cu at 2.94 Å", "Co2": "8 Zr (2 at 2.52, 4 at 2.62 and 2 at 2.97 Å) and 1 Co at 2.53 Å", "Cu1": "12 Zr (4 at 3.00 and 8 at 3.17 Å) [icosahedron]", "Cu2": "8 Zr (4 at 2.77 and 4 at 2.94 Å) and 2 Co at 2.94 Å"}, "lowest_mixture_of_other_formulas": [{"formula": "ZrCo", "space_group": "Pm-3m", "share_of_atoms": 0.444, "formation_energy_eV_per_atom": -0.318, "structure_is_from": "the Materials Project"}, {"formula": "Zr2Cu", "space_group": "I4/mmm", "share_of_atoms": 0.333, "formation_energy_eV_per_atom": -0.128, "structure_is_from": "the Materials Project"}, {"formula": "Zr", "share_of_atoms": 0.222}], "energy_above_that_mixture_meV_per_atom": 85}, "structure": {"cell": {"a": 8.22, "b": 8.615, "c": 9.73}, "sites": [["Zr", "8l", 0, 0.3033, 0.225], ["Zr", "8m", 0.1976, 0, 0.1719], ["Zr", "8n", 0.3004, 0.3147, 0], ["Co", "4g", 0, 0.1584, 0], ["Co", "4i", 0, 0, 0.3698], ["Cu", "2b", 0, 0.5, 0.5], ["Cu", "2d", 0.5, 0, 0.5]], "relaxed_in": "r²SCAN", "before_relaxation": {"source": "a calculated one from the Alexandria database", "space_group": "Immm", "cell": {"a": 8.271, "b": 8.632, "c": 9.746}, "sites": [["Zr", "8l", 0, 0.3049, 0.2309], ["Zr", "8m", 0.1981, 0, 0.1727], ["Zr", "8n", 0.297, 0.3134, 0], ["Co", "4g", 0, 0.1575, 0], ["Co", "4i", 0, 0, 0.3716], ["Cu", "2b", 0, 0.5, 0.5], ["Cu", "2d", 0.5, 0, 0.5]]}}, "notes_on_the_results": {"notes": ["No lower state came from starting with parallel or opposed spins. The first, coarse run had moments, which died in the relaxation."]}, "run_times": {"relaxation_and_ground_state": ["The learned potential PET-OMat, first guess at the structure, which DFT may not use (18 atoms): 10 s on 4 vCPUs (AMD EPYC).", "r²SCAN single point, 3 runs (18 atoms): from 32 s (5×5×5 k-mesh, light settings) to 64 s (3×3×3 k-mesh, spin-polarised) on 4 vCPUs (Intel Xeon), summing to 2.2 min.", "r²SCAN single point, 14 runs: from 27 s (18 atoms, 288 k-points) to 2.2 min (36 atoms, 64 k-points, spin-polarised, light settings) on 16 vCPUs (Intel Xeon), summing to 17 min.", "r²SCAN relaxation, 2 runs (18 atoms, 5×5×5 k-mesh, spin-polarised, 8 steps): 2.4 to 3.2 min each on 16 vCPUs (Intel Xeon).", "r²SCAN single point with band energies (18 atoms, 5×5×5 k-mesh, bands at 153 k-points): 48 s on 16 vCPUs (Intel Xeon).", "Together these used 6.4 vCPU-hours."]}}